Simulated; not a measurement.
{"film": "amorphous InGaZnO₄ of low density (5.53 g/cm³)", "defect": "one added H", "method": "Plane-wave PAW DFT in VASP 6.6.1, with the potentials In_d, Ga_d_GW, Zn, O and H, at 450 eV, in a periodic amorphous cell of about 72 metal atoms, made self-consistent at the one k-point (¼, ¼, ¼). Each run begins with a rough one in PBEsol, which in a charged cell gives a BRMIX warning, as it starts from neutral atoms. Every run is a single point at a structure that r²SCAN relaxed in our DFT code, in a cell that a learned potential had quenched. A defect's structure is a minimum from a search about one site. It needn't be the lowest there, nor its charge the stable one. The cell has one defect for about 100 O, and a uniform background cancels any charge. Its O are matched to the perfect film's by the least movement, which also names any vacant site, and a distance from the defect is from the nearest of that site and its H. r²SCAN and LAK are meta-GGAs, and HSE06 is a screened hybrid. A quadrupole coupling, as NMR sees it, is C_Q = eQV_zz/h, where V_zz is the largest principal value in size of the electric field gradient at the nucleus, with the atoms at rest and no spin. η is that tensor's asymmetry, from 0 to 1, and near 1 the sign of C_Q means little. Q is 2.85783 for ²H, −25.58 for ¹⁷O, 772 for ¹¹⁵In, 107 for ⁷¹Ga and 122 for ⁶⁷Zn, in mb (Pyykkö, Mol. Phys. 116, 1328, 2018), the last good to 8%. The cores are frozen, so their polarisation is left out. The atoms described are any H, any hydroxyl's O, the nearest metal to any H on metal and, where electrons are trapped, the nearby metal or pair of metals whose spheres gain most s electrons in r²SCAN. Beside an H, those must also match the metals that hold the electrons in our DFT code. If that leaves no O or no metal, the most changed one is added, which is that within 4 Å whose 1s level the defect moves most, up or down. In, Ga and Zn count as bonded to O within 2.65, 2.35 and 2.5 Å, and to H within 2.45, 2.2 and 2.25, and H to O within 1.3.", "film's_making": "The film is modelled by 8 cubic, periodic and stoichiometric cells of 168 atoms, with no surface and no hydrogen of their own. A learned potential cooled each from a melt, at 10 K/ps from 1,900 to 700 K, in a swollen box that it then released, which left it less dense, with wider voids. r²SCAN relaxed the cells to zero pressure, though a cube keeps a shear stress of about 1 GPa, and aged them: it put a vacancy (neutral, and +2) or a proton at each O, or a hydride beside each metal atom, relaxed, undid that and relaxed again, and kept any form that was over 0.04 eV lower with no O–O or metal–metal bond. A wider search can still find lower ones. A sputtered or ALD film isn't made so, and its structure may differ.", "known_errors": "Against PySCF's r²SCAN with all electrons in 11 small molecules, the gradients at In, Ga and Zn were on average 10 to 12% too small with the usual potentials, and 2 to 4% with semicore ones, which free the next s and p shells. With either they were about 4% too small at O, and 3% too large at H. In four cells of amorphous InGaZnO₄, semicore potentials raised In's by 10%, Ga's by 9% and Zn's by 4%. No value here is corrected for that. In five defects' cells with the usual potentials, a cutoff of 600 eV or four k-points moved an element's in r²SCAN by under 1% on average. No larger cell was tried, and no second code has repeated a film.", "lab_check": "Against seven measured couplings of Zn, Ga and O in crystalline oxides and hydroxides, r²SCAN's median miss was 20%, which misses our bar of 15%, LAK's 20% and HSE06's 18%. r²SCAN's were 20 to 26% too small at three Ga, 43% at the one Zn, and up to 17% too large at three O. With semicore potentials, which we tried afterwards, its median miss was 18%. We found none at In or H, or in a film.", "series": "Quadrupole couplings: added H atoms in amorphous InGaZnO₄ of low density (5.53 g/cm³)", "cell": {"name": "cell 7, site 136", "atoms_with_no_defect": "In24 Ga24 Zn24 O96", "side_Å": 13.14, "film's_density_g/cm³": 5.53}, "charge": "+1", "hydrogen_is": "a hydroxyl", "atoms_within_4_Å_of_the_defect_or_described_below,_by_their_numbers_in_this_cell,_xyz_in_Å": "H 168: 0.00 0.00 0.00; O 128: -0.49 -0.74 -0.42; O 153: 0.21 1.97 0.52; Ga 41: -1.04 0.07 -2.20; In 16: -1.69 -1.86 0.87; Ga 31: -1.56 2.28 0.17; O 109: -1.99 1.43 -1.41; Zn 54: 0.83 1.47 2.32; O 158: 0.54 -0.37 -2.98; O 154: 2.15 0.14 2.22; O 136: -2.58 1.30 1.39; O 115: 2.66 1.15 -1.40; In 14: 2.27 2.63 0.04; Zn 66: 0.82 -2.17 -2.59; Zn 48: 3.41 -0.68 -1.04; Zn 56: 1.73 1.05 -3.17; O 167: 2.02 -3.00 1.08; Ga 45: 2.85 -1.54 2.08; O 144: 2.47 -2.44 -1.69; O 122: -2.67 -2.85 -0.71; O 119: -2.10 -1.01 -3.22", "nuclei": [{"nucleus": "²H of atom 168", "is": "a hydroxyl's H", "neighbours_(and_how_many_O_each_metal_has)": "nearest O at 0.981 and 2.05 Å; its O has Ga at 2.03 Å (5 O), In at 2.08 Å (4 O)", "C_Q_MHz": {"r²SCAN": 0.252, "LAK": 0.252, "HSE06": 0.253}, "η": {"r²SCAN": 0.09, "LAK": 0.09, "HSE06": 0.1}}, {"nucleus": "¹⁷O of atom 128", "is": "a hydroxyl's O", "neighbours_(and_how_many_O_each_metal_has)": "Ga at 2.03 Å (5 O), In at 2.08 Å (4 O); H at 0.981 Å", "from_the_defect_Å": 0.98, "in_the_perfect_film": "Ga at 1.88 Å (4 O), In at 2.01 Å (4 O), Zn at 2.05 Å (4 O)", "moved_from_there_Å": 0.49, "in_the_perfect_film_in_r²SCAN": {"C_Q_MHz": -4.69, "η": 0.98}, "C_Q_MHz": {"r²SCAN": 7.02, "LAK": 6.81, "HSE06": 7.16}, "η": {"r²SCAN": 0.61, "LAK": 0.7, "HSE06": 0.59}}, {"nucleus": "⁶⁷Zn of atom 66", "is": "the most changed metal within 4 Å", "neighbours": "O at 1.86, 1.88 and 1.89 Å; nearest metal Ga at 2.94 Å", "from_the_defect_Å": 3.48, "in_the_perfect_film": "O at 1.91, 1.92, 1.96 and 2.05 Å; nearest metal Ga at 2.63 Å", "moved_from_there_Å": 0.51, "in_the_perfect_film_in_r²SCAN": {"C_Q_MHz": 21.9, "η": 0.28}, "C_Q_MHz": {"r²SCAN": 55.6, "LAK": 56.7, "HSE06": 56.2}, "η": {"r²SCAN": 0.19, "LAK": 0.18, "HSE06": 0.22}}], "other_atoms_within_4_Å": {"columns": "the atom (and its neighbours), its distance from the defect in Å, C_Q in MHz in the perfect film in r²SCAN, the same here in r²SCAN, LAK and HSE06, and η here in r²SCAN", "rows": ["O 153 (InGaZn) 2.05 5.39 -4.00 -3.72 -4.24 0.99", "Ga 41 (5 O, was 4 O) 2.44 17.8 32.5 32.9 33.6 0.54", "In 16 (4 O) 2.66 319 242 237 259 0.49", "Ga 31 (4 O) 2.77 14.0 13.4 13.5 13.7 0.58", "O 109 (Ga3) 2.83 4.34 -4.16 -3.95 -4.30 0.87", "Zn 54 (4 O) 2.87 31.7 26.3 26.8 26.6 0.33", "O 158 (GaZn2) 3.05 4.61 5.65 5.32 5.81 0.20", "O 154 (GaZn2) 3.10 5.33 5.02 4.67 5.21 0.41", "O 136 (InGaZn) 3.21 4.39 4.47 4.14 4.68 0.71", "O 115 (In2Zn2) 3.22 -2.81 -2.85 -2.63 -2.99 0.91", "In 14 (5 O) 3.47 -227 -257 -254 -274 0.65", "Zn 48 (4 O) 3.63 -19.3 -20.6 -20.9 -21.6 0.43", "Zn 56 (4 O) 3.76 -26.0 -24.6 -24.7 -25.6 0.60", "O 167 (Ga3) 3.78 4.69 4.58 4.16 4.81 0.37", "Ga 45 (5 O) 3.85 13.7 8.9 8.9 9.2 0.88", "O 144 (InGaZn2) 3.86 1.83 -1.77 -1.76 -1.78 0.58", "O 122 (In4) 3.97 -1.61 2.15 2.01 2.31 0.42", "O 119 (In2Ga) 3.97 4.62 4.12 3.83 4.33 0.52"]}, "run_times": ["r²SCAN ground state, with core levels and field gradients, in VASP, 2 runs (168 to 169 atoms): 681 to 767 s each on 16 vCPUs (Intel Xeon).", "LAK ground state, with core levels and field gradients, in VASP (169 atoms): 838 s on 16 vCPUs (AMD EPYC).", "HSE06 ground state, with core levels and field gradients, in VASP (169 atoms): 3,075 s on 16 vCPUs (Intel Xeon)."]}